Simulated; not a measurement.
{"formula": "Zr10Sn3Bi3", "space_group": "P-62m", "property": "relaxed structure and formation energy", "method": {"name": "r²SCAN", "program": "our DFT code", "known_error": "On alloys and other crystals with few anions or none in our tests, it missed measured formation enthalpies by 0.05 eV per atom and volumes by 1.5% on average. Its competing phases and elements may have used any of our builds. Put on one zero, their energies agreed within 0.13 meV per atom in nine of ten, but about one magnetic run in fifty ended in another state."}, "notes": ["A learned potential took the relaxation's first steps, and DFT finished it. No distortion of lower symmetry was looked for, except any that an order of spins or orbitals brings, so the crystal may be unstable against one.", "The values with spin–orbit coupling rest on a further run, with no atom moved. All the others leave it out. In our tests on six compounds, our DFT code and VASP differed by 0.01 eV per atom on average in the coupling's effect on the formation energy.", "The hull is built from a list of measured and predicted phases of these elements, in the same method. Most of those were relaxed by a learned potential and then loosely by DFT, which in a few left the potential's cell as it was.", "In our tests the cohesive energies of 22 transition metals missed by 0.4 eV per atom on average, and a compound carries its elements' errors in proportion.", "Without spin–orbit coupling, which lowers free atoms of Tl, Pb, Bi and Po, the cohesive energy is too high.", "The states at the Fermi level are averaged over about 0.1 eV.", "A label such as Zr1 counts that element's sites, in the structure's order.", "The formation energy is relative to ω-Zr (lower in r²SCAN than its usual form), grey Sn and rhombohedral Bi.", "Our list of phases has no other structure of this formula, so none was compared.", "r²SCAN puts grey tin, the reference for Sn, about 0.1 eV per atom too far below white tin, the metal (against the real difference in Mehl et al., arXiv:2010.07168). So a metal's formation energy can be about 0.1 eV too high for each Sn atom, as our fit to measured intermetallics also finds, with a wide scatter. That changes its energy above the hull only where elemental Sn is a competing phase."], "structure": {"cell": {"a": 8.596, "c": 5.822}, "sites": [["Zr", "3f", 0.2569, 0, 0], ["Zr", "3g", 0.7574, 0, 0.5], ["Zr", "4h", "1/3", "2/3", 0.245], ["Sn", "3f", 0.6162, 0, 0], ["Bi", "3g", 0.3941, 0, 0.5]], "relaxed_in": "r²SCAN", "before_relaxation": {"source": "a calculated one from the Alexandria database", "space_group": "P-62m", "cell": {"a": 8.619, "c": 5.844}, "sites": [["Zr", "3f", 0.256, 0, 0], ["Zr", "3g", 0.7624, 0, 0.5], ["Zr", "4h", "1/3", "2/3", 0.2445], ["Sn", "3f", 0.6153, 0, 0], ["Bi", "3g", 0.3964, 0, 0.5]]}}, "values": {"formation_energy_eV_per_atom": -0.529, "energy_above_hull_meV_per_atom": 8, "cohesive_energy_eV_per_atom": 5.12, "band_gap_eV": 0.0, "states_at_fermi_level_per_eV_per_atom": 0.6, "unenhanced_sommerfeld_coefficient_mJ_per_K2_per_mol_of_atoms": 1.42, "density_g_per_cm3": 8.45, "volume_Å3_per_atom": 23.28, "magnetic_order": "none", "formation_energy_with_spin_orbit_eV_per_atom": -0.51, "band_gap_with_spin_orbit_eV": 0.0, "states_at_fermi_level_with_spin_orbit_per_eV_per_atom": 0.61, "dimensions_of_bonding": 3, "is_polar": false, "nearest_neighbours_Å": {"Zr–Zr": 2.85, "Zr–Sn": 2.91, "Zr–Bi": 2.96}, "neighbours": {"Zr1": "3 Sn (2 at 2.91 and 1 at 3.09 Å), 2 Bi at 3.14 Å and 8 Zr (4 at 3.54 and 4 at 3.62 Å)", "Zr2": "3 Bi (2 at 2.96 and 1 at 3.12 Å), 2 Sn at 3.15 Å and 10 Zr (2 at 3.61, 4 at 3.62 and 4 at 3.64 Å)", "Zr3": "8 Zr (2 at 2.85 to 2.97 and 6 at 3.54 to 3.64 Å), 3 Bi at 3.03 Å and 3 Sn at 3.03 Å", "Sn": "9 Zr at 2.91 to 3.15 Å and 2 Bi at 3.48 Å", "Bi": "9 Zr at 2.96 to 3.14 Å and 2 Sn at 3.48 Å"}, "lowest_mixture_of_other_formulas": [{"formula": "Zr5Sn3", "space_group": "P6_3/mcm", "share_of_atoms": 0.5, "formation_energy_eV_per_atom": -0.633, "structure_is_from": "the Materials Project"}, {"formula": "Zr10Bi7", "space_group": "P-31m", "share_of_atoms": 0.266, "formation_energy_eV_per_atom": -0.463, "structure_is_by_analogy": true}, {"formula": "Zr2Bi", "space_group": "I4/mmm", "share_of_atoms": 0.234, "formation_energy_eV_per_atom": -0.416, "structure_is_by_analogy": true}], "energy_above_that_mixture_meV_per_atom": 8}, "notes_on_the_results": {"notes": ["The relaxed crystal is itself among the listed phases, one from Alexandria.", "No lower state came from starting with parallel or opposed spins."]}, "run_times": {"relaxation_and_ground_state": ["The learned potential PET-MAD, first guess at the structure, which DFT may not use (16 atoms): 19 s on 4 vCPUs (AMD EPYC).", "Our DFT code, r²SCAN single point, 11 runs: from 15 s (16 atoms, 96 k-points, light settings) to 4.0 min (32 atoms, 48 k-points, spin-polarised, light settings) on 4 vCPUs, summing to 16 min.", "Our DFT code, r²SCAN relaxation (16 atoms, 175 k-points, 5 steps): 83 s on 4 vCPUs (Intel Xeon Platinum 8259CL).", "Our DFT code, r²SCAN single point with band energies (16 atoms, 175 k-points, bands at 78 k-points): 95 s on 4 vCPUs (Intel Xeon 6975P-C).", "Our DFT code, r²SCAN single point with density of states (16 atoms, 80 k-points, 640-point k-mesh for the density of states): 75 s on 4 vCPUs (AMD EPYC 7R32).", "Our DFT code, r²SCAN+SOC single point with density of states (16 atoms, 80 k-points, 640-point k-mesh for the density of states): 65 s on 16 vCPUs (Intel Xeon).", "Together these used 98 vCPU-minutes."]}}